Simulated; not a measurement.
{"property": "core-level binding energies and their shifts (XPS)", "surface": "GaAs(110), with one OH on each top Ga and one H on each top As", "species": "What this step leaves on the surface.", "step": "First ligand exchange, on GaAs(110), with one OH on each top Ga and one H on each top As: MoO₂Cl₂ binds at O–H and loses Cl as HCl", "equation": "O–H* + MoO₂Cl₂ → O–MoO₂Cl* + HCl", "notation": "A star marks what is bound to the surface.", "molecules": ["MoO₂Cl₂, dichlorodioxomolybdenum", "HCl, hydrogen chloride"], "structure_from": "r²SCAN+rVV10 in our DFT code relaxed it, after a search with a learned potential. In that functional the step's energy is -0.59 eV, where a negative one is downhill. That doesn't show that the step occurs, and the product may have lower forms.", "series": ["Core levels after a step on several surfaces: MoO₂Cl₂ binds at X–H and loses Cl as HCl, changing the surface"], "slab": "The slab was cut from the bulk crystal, with 5 atomic layers and the same ending on its back. That and the lowest 2 atomic layers are held. The best arrangements from annealing with the learned potential PET-MAD-S were at most 0.01 eV lower in DFT. Here its cell has 30 Ga, 30 As, 14 O, 23 H, Mo and Cl in all, on 1.35 nm², which makes 0.74 of the added species per nm². The clean face is metastable, as a rearranged form of a slab of 96 atoms lies about 0.8 eV lower in r²SCAN+rVV10.", "definition": "A binding energy is the energy that takes one electron out of that atom's core shell, with the other electrons relaxed and the nuclei held, as in the main line of an X-ray photoelectron spectrum (XPS). It counts from the clean face's vacuum level, with the substrate's own lines held where they are on the clean face, as spectra are aligned in practice. A measured spectrum counts from the sample's Fermi level, and so lies several eV lower, so it's the distances between the lines here, the substrate's included, that compare with one. A shift is this line less the other, so that a positive one is a higher binding energy. Its initial-state part is the change in the depth of the shell's Kohn–Sham level without a hole, and its final-state part is the rest, which is negative where the hole is better screened. Satellites, multiplets and vibrations are left out.", "method": "Plane-wave PAW DFT in VASP 6.6.1, in r²SCAN, HSE06 and PBEsol, all on that one structure, with a cutoff of 450 eV, real-space projectors, Gaussian smearing of 0.05 eV, a shifted 2×2 mesh, and the Coulomb kernel cut off across the vacuum. The PAW files are Ga_d, As_GW, O, H, Mo_sv and Cl_GW. Each energy is the difference of two self-consistent total energies, with and without the hole (ΔSCF). The hole is spherical and has no spin, and the rest of the core is frozen. The runs have no spin. The electron leaves the slab. Our own classical correction turns the thin slab, with a hole in every cell, into a thick solid with one hole. It treats the hole as a charge in a layered dielectric (after Komsa and Pasquarello, Phys. Rev. Lett. 110, 095505, 2013), whose permittivity is the slab's own answer to a field in r²SCAN. With a hole the bands' fillings are held, with few or no empty bands, so VASP's warnings of too few bands and of their order are expected. The energy is minimised until a step gains under 3 meV, or for at most 16 steps (twice, if those still gain over 30), in PBEsol from the ground state's orbitals, and then in each other functional from the last one's. That aims at the state which grows out of the ground state, though where the hole pulls an empty level down, electrons can drift into it. HSE06 took one point of that mesh, plus r²SCAN's change from there to the whole mesh. Charges are Bader's, from critic2, and count the hole's own. They're only a rough guide to a shift, since a hole makes its atom's basin swell, and the border between two atoms of one element moves easily. So a species' gain of Bader electrons overstates what the hole draws from the slab, most of all where its atom is bonded to the surface. A bond here is a distance within about 0.4 Å of the sum of two covalent radii.", "scale": "", "known_errors": "Our lab check was on bare and ended faces of Si, Ge, diamond and SiC, small organic molecules on Si and Ge, and bare III–V faces. r²SCAN missed 31 measured shifts between two lines of one element in one sample by 0.12 eV on average, or 25% of their mean size (HSE06 by 0.12 eV and PBEsol by 0.14 eV), and by 0.6 at most, and had the right sign in 24 of the 25 of 0.2 eV or more. It missed 6 distances between lines of unlike elements by 0.17 eV on average, or 0.06% (HSE06 by 0.16 eV and PBEsol by 0.24 eV), and by 0.3 at most. In a change of those from one species or surface to another it missed by 0.23 eV, or 25% of the changes' mean size. That met our own marks. It had no case like this one, with such a species on this sort of substrate, so these values' errors may be larger. A transition metal's own line in a compound is less sure: r²SCAN missed 6 measured shifts of Ti, Cr, Fe and Co between gases by 0.45 eV on average, or 18% (HSE06 by 0.30 eV). The scale of Mo, As and Ga is set in a metallic crystal, and carries over to other materials less well. On such scales r²SCAN's binding energies of gases were off from measurements by -0.1 to +0.1 eV for Sn, -1.2 to -0.3 eV for Ti, -1.1 to -0.3 eV for Cr, +0.3 to +0.4 eV for Fe and +0.2 to +0.9 eV for Co (at most 0.3%), and no other element was tested. A distance between such a line and another element's has that error too, and shifts between like compounds should be surer. On the molecules by which we chose the PAW files, r²SCAN's shifts differed on average from those of all-electron PySCF, whose whole core relaxes, by 0.17 eV for Mo (3%; 4 molecules; 0.04 eV in the final-state part alone), 0.09 eV for Cl (3%; 7 molecules; 0.03 eV in the final-state part alone), 0.03 eV for O (2%; 8 molecules; 0.05 eV in the final-state part alone), 0.07 eV for As (3%; 3 molecules; 0.03 eV in the final-state part alone) and 0.04 eV for Ga (2%; 4 molecules; 0.29 eV in the final-state part alone). In tests on a few insulators and semiconductors, a line moved by 0.03 eV on average and 0.16 at most with the holes twice as far apart, at the same coverage (21 holes, in PBEsol); by 0.03 eV on average and 0.10 at most with a thicker slab (9 holes, in PBEsol); by 0.01 eV on average and 0.08 at most with a finer k-mesh (15 holes, in PBEsol); by 0.03 eV on average and 0.13 at most with a cutoff of 600 eV and exact projectors (9 holes, in r²SCAN). Between our thin slabs of one compound, the distance of the substrate's own lines from each other varies by up to about 0.4 eV (0.7 in SrTiO₃). No shift of a surface species from a free molecule was checked against measurements, and such a one also has the error of the face's vacuum level. The lines are for this coverage, and include the field of the species in the other cells. In three PBEsol tests outside metals, a quarter of the coverage moved a line by 0.14 to 0.37 eV, or 14 to 27% of the species' change to the vacuum level. A line also depends on its structure: bonds 0.02 Å shorter moved one molecule's Hf 4f by 0.22 eV.", "substrate": {"about": "Its own lines are of a hole on one atom near the clean slab's middle, which is only 5 Å under its outermost atoms, moved by their initial-state shifts to the mean of that element's atoms there.", "binding_energy_eV": {"Ga 2p3/2": {"r²SCAN": 1121.82, "HSE06": 1121.91, "PBEsol": 1121.65}, "As 3d5/2": {"r²SCAN": 45.8, "HSE06": 45.9, "PBEsol": 45.85}}, "electronic_permittivity_in_the_slab's_middle_in_r²SCAN": 10.0, "change_of_the_vacuum_level_from_the_clean_face's_in_r²SCAN_eV": 0.32}, "lines": [{"line": "Mo 3d5/2", "atom": "Mo1", "which_is": "Mo in ClMoO2, bonded to 2 O and Cl, and to O of the surface", "atoms_like_it_with_itself": 1, "bond_lengths_ang": {"O": [1.7, 1.7], "Cl": [2.26], "surface O": [1.8]}, "height_over_the_clean_face's_outermost_heavy_atom_ang": 1.4, "doubt": "Its energy was slow to settle, probably as electrons drifted into a level that the hole pulls down. So every functional's value may include some or all of that transfer, and a measured line may be split, or lie higher. The functionals differ by over 1 eV, which is far more than usual.", "binding_energy_eV": {"r²SCAN": 236.79, "HSE06": 237.61, "PBEsol": 236.33}, "shifts": [{"from": "free MoO2Cl2's Mo bonded to 2 O and 2 Cl", "eV": {"r²SCAN": -2.83, "HSE06": -2.67, "PBEsol": -2.82}, "initial-state_part_in_r²SCAN_eV": -0.71, "final-state_part_in_r²SCAN_eV": -2.12}], "in_r²SCAN": {"bader_charge_without_and_with_the_hole_e": [2.56, 2.22], "species'_gain_of_bader_electrons_with_the_hole": 0.63, "correction_for_the_hole's_images_already_included_eV": 2.54}}, {"line": "Cl 2p3/2", "atom": "Cl2", "which_is": "Cl in ClMoO2, bonded to Mo", "atoms_like_it_with_itself": 1, "bond_lengths_ang": {"Mo": [2.26]}, "height_over_the_clean_face's_outermost_heavy_atom_ang": 3.3, "doubt": "Its energy was slow to settle, probably as electrons drifted into a level that the hole pulls down. So every functional's value may include some or all of that transfer, and a measured line may be split, or lie higher. ", "binding_energy_eV": {"r²SCAN": 204.51, "HSE06": 204.63, "PBEsol": 204.47}, "shifts": [{"from": "free MoO2Cl2's Cl bonded to Mo", "eV": {"r²SCAN": -2.03, "HSE06": -1.96, "PBEsol": -2.1}, "initial-state_part_in_r²SCAN_eV": -0.77, "final-state_part_in_r²SCAN_eV": -1.26}], "in_r²SCAN": {"bader_charge_without_and_with_the_hole_e": [-0.5, 0.14], "species'_gain_of_bader_electrons_with_the_hole": 0.27, "correction_for_the_hole's_images_already_included_eV": 2.97}}, {"line": "O 1s", "atom": "O3", "which_is": "O in ClMoO2, bonded to Mo", "atoms_like_it_with_itself": 2, "bond_lengths_ang": {"Mo": [1.7]}, "height_over_the_clean_face's_outermost_heavy_atom_ang": 1.3, "doubt": "Its energy was slow to settle, probably as electrons drifted into a level that the hole pulls down. So every functional's value may include some or all of that transfer, and a measured line may be split, or lie higher. ", "binding_energy_eV": {"r²SCAN": 535.72, "HSE06": 535.82, "PBEsol": 535.76}, "shifts": [{"from": "free MoO2Cl2's O bonded to Mo", "eV": {"r²SCAN": -2.67, "HSE06": -2.62, "PBEsol": -2.71}, "initial-state_part_in_r²SCAN_eV": -1.03, "final-state_part_in_r²SCAN_eV": -1.64}], "in_r²SCAN": {"bader_charge_without_and_with_the_hole_e": [-0.87, -0.57], "species'_gain_of_bader_electrons_with_the_hole": 0.35, "range_of_the_like_atoms'_initial-state_shifts_from_this_one_eV": [0.0, 0.08], "correction_for_the_hole's_images_already_included_eV": 2.7}}, {"line": "O 1s", "atom": "O4", "which_is": "surface O bonded to Ga, and to Mo of the species", "atoms_like_it_with_itself": 1, "bond_lengths_ang": {"Ga": [1.88], "species Mo": [1.8]}, "height_over_the_clean_face's_outermost_heavy_atom_ang": -0.1, "binding_energy_eV": {"r²SCAN": 536.05, "HSE06": 536.07, "PBEsol": 536.09}, "in_r²SCAN": {"bader_charge_without_and_with_the_hole_e": [-1.1, -0.7], "correction_for_the_hole's_images_already_included_eV": 2.63}}], "agreement_of_the_functionals": {"shifts_whose_sign_they_agree_on": 3, "shifts_whose_sign_they_disagree_on": 0, "their_mean_span": "0.13 eV, or 5% of the shifts' mean size"}, "clean_face's_top_atoms'_binding_energies_in_r²SCAN_eV": ["O bonded to H and Ga, 0.0 Å deep: 535.69"], "structure": {"about": "In Å, with z along the outward normal. The atoms with lines are numbered, and the rest of the species and the slab's nearest atoms follow.", "cell_ang": [[11.98, 0.0, 0.0], [0.0, 11.295, 0.0], [0.0, 0.0, 25.0]], "atoms": ["Mo1 0.00 0.00 0.00", "Cl2 -0.97 0.85 1.86", "O3 -0.34 -1.66 -0.13", "O4 -0.60 0.84 -1.47", "O 1.69 0.19 0.08", "Ga -0.41 1.97 -2.96", "H 3.34 0.62 -0.82", "H 1.80 -1.49 -1.77", "H -2.46 -1.37 -1.79", "H -0.38 -4.42 -0.57", "O 4.09 0.83 -1.40", "Ga -0.39 -3.70 -2.79", "As -2.42 3.31 -2.95", "O -0.60 -4.85 -1.40", "As -0.36 0.53 -4.91", "As 1.67 -2.39 -2.97", "As -2.38 -2.28 -2.98"]}, "run_times": ["the ground state of a slab in VASP, in PBEsol and then r²SCAN, with its answer to a field (99 atoms): 1,022 s on 16 vCPUs (Intel Xeon).", "the ground state of a slab in VASP, in PBEsol and then r²SCAN and then HSE06 (99 atoms): 1,761 s on 16 vCPUs (Intel Xeon).", "a core hole of a slab in VASP, in PBEsol and then r²SCAN, 4 runs (99 atoms): 787 to 946 s each on 16 vCPUs (AMD EPYC, Intel Xeon).", "a core hole of a slab in VASP, in PBEsol and then r²SCAN and then HSE06, 4 runs (99 atoms): 1,197 to 2,131 s each on 16 vCPUs (AMD EPYC, Intel Xeon).", "a core hole of a slab in VASP, in r²SCAN (99 atoms): 1,522 s on 16 vCPUs (AMD EPYC).", "a core hole of a slab in VASP, in r²SCAN and then HSE06 (99 atoms): 1,163 s on 16 vCPUs (AMD EPYC)."]}